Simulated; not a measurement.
{"formula": "V32N3", "space_group": "P2/m", "property": "orbital make-up of the electronic states", "method": {"name": "r²SCAN, with Löwdin's projections of the states", "program": "our DFT code", "known_error": "In our tests on 61 crystals, our DFT code and VASP agreed within 0.05 eV on a centre and 1 point on a share nine times in ten, but another choice of orbitals often changes a share by 10 to 60% of itself, and typically moves a centre by 0.1 eV, or by 0.3 for an early metal's d and 0.7 for a metal's p."}, "notes": ["Our DFT code projects the states on free atoms' orbitals, made orthogonal by Löwdin's method, and our own script averages over energy, so counts and shares are approximate.", "A shell's centre is the mean energy of the middle 80% of its filled states, over all its element's atoms, and its marks are the means around their 10% and 90% points. Its count includes its share of the bonds, so a formally empty shell has one too.", "What a shell has below the lowest energy that is counted, as in the 2s bands of N, O and F, is left out, so its count can be short.", "Energies are from the Fermi level, and states are counted down to −12 eV. A shell may have gaps between its marks, so its centre is a mean and needn't be a level. Weight in a distant band can pull a mark far out, and the centre too.", "Densities of states are of both spins, and are converged to about 5%, except beside narrow peaks and in dips. Those at the Fermi level are averaged over about 0.1 eV, so beside a steep edge they take in its tail.", "The rest of the states lies in shells that aren't named, such as most elements' outer s, or in no orbital, as between the atoms. Most metals' empty p shells aren't projected on, so their neighbours' counts and shares take in part of that weight."], "structure": {"cell": {"a": 8.626, "b": 2.963, "c": 17.244, "beta": 90.81}, "sites": [["V", "2m", 0.1098, 0, 0.8118], ["V", "2m", 0.1166, 0, 0.3166], ["V", "2m", 0.1283, 0, 0.5645], ["V", "2m", 0.1594, 0, 0.0791], ["V", "2m", 0.3709, 0, 0.445], ["V", "2m", 0.3716, 0, 0.9421], ["V", "2m", 0.3785, 0, 0.6901], ["V", "2m", 0.3924, 0, 0.1951], ["V", "2n", 0.1106, 0.5, 0.9432], ["V", "2n", 0.1165, 0.5, 0.4423], ["V", "2n", 0.12, 0.5, 0.6861], ["V", "2n", 0.1297, 0.5, 0.1938], ["V", "2n", 0.337, 0.5, 0.826], ["V", "2n", 0.3516, 0.5, 0.3298], ["V", "2n", 0.373, 0.5, 0.5609], ["V", "2n", 0.387, 0.5, 0.0639], ["N", "1a", 0, 0, 0], ["N", "2n", 0.4928, 0.5, 0.7481]], "relaxed_in": "r²SCAN", "starting_structure": "a calculated one from the Materials Project"}, "values": {"filled_shells": {"V 3d": {"electrons_per_atom": 3.9, "centre_eV": -1.41, "lower_mark_eV": -3.2, "upper_mark_eV": -0.3}, "N 2p": {"electrons_per_atom": 4.1, "centre_eV": -6.0, "lower_mark_eV": -6.8, "upper_mark_eV": -3.7}}, "states_at_the_fermi_level_per_eV_per_atom": 1.09, "mean_states_per_eV_per_atom_in_ranges_from_the_fermi_level": {"−1.5 to 0 eV": 1.53, "−0.3 to 0 eV": 1.34, "0 to 0.3 eV": 0.93, "0 to 1.5 eV": 0.73}, "shares_at_the_fermi_level_percent": {"V 3d": 89, "the rest": 11}, "states_at_the_fermi_level_per_eV_per_atom_of_its_element": {"V 3d": 1.06, "N 2p": 0.063}}, "ground_state": {"method": "r²SCAN", "program": "our DFT code", "energy_above_hull_meV_per_atom": 6, "magnetic_order": "none"}, "notes_on_the_results": {"notes": ["Within 1.5 eV of the Fermi level the density of states, per eV and atom and averaged over about 0.1 eV, is highest (1.81) at −0.85 eV. It stays above half of that from −1.68 to +0.18 eV, which reaches beyond those 1.5 eV. Within 1.5 eV of the Fermi level it is lowest (0.49) at +0.55 eV."]}, "run_times": {"this_property": ["Our DFT code, r²SCAN single point with density of states (35 atoms, 144 k-points, 704-point k-mesh for the density of states): 9.8 min on 16 vCPUs (Intel Xeon)."]}}